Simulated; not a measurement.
{"formula": "Na2Ga2GeS6", "space_group": "Fdd2", "property": "relaxed structure and ground state", "method": {"name": "rev-vdW-DF2", "program": "VASP 6.6.1", "in_general": "The crystal is relaxed with density functional theory in VASP, a plane-wave PAW code, using rev-vdW-DF2, a nonlocal van der Waals functional, with spin. DFT starts from a learned potential's guess (PET-MAD or PET-OMat) where that lies near the starting structure, and from the starting structure too where the guess goes far. A few collinear magnetic orders are tried wherever a moment survives, and the relaxation keeps the starting symmetry unless such an order lowers it. All this is at 0 K, for perfectly ordered crystals, without zero-point energy, spin–orbit coupling or a Hubbard U. VASP gives the energies, forces and stresses, and our own optimiser moves the atoms and the cell, with the stress corrected for the finite cutoff."}, "values": {"volume_Å3_per_atom": 23.61, "density_g_per_cm3": 2.88, "formation_energy_eV_per_atom": -0.846, "band_gap_eV": 2.52, "least_direct_gap_eV": 2.52, "magnetic_order": "none"}, "structure": {"cell": {"a": 12.646, "b": 22.614, "c": 7.264}, "sites": [["Na", "16b", 0.0833, 0.2047, 0], ["Ga", "16b", 0.1097, 0.1167, 0.5382], ["Ge", "8a", 0, 0, 0.2483], ["S", "16b", 0.0474, 0.4233, 0.5741], ["S", "16b", 0.0634, 0.3598, 0.0734], ["S", "16b", 0.1099, 0.2722, 0.6748]], "relaxed_in": "rev-vdW-DF2", "starting_structure": "a measured one from the Crystallography Open Database", "before_relaxation": {"space_group": "Fdd2", "cell": {"a": 12.405, "b": 22.73, "c": 7.274}, "sites": [["Na", "16b", 0.0814, 0.2052, 0], ["Ga", "16b", 0.1151, 0.1153, 0.5307], ["Ge", "8a", 0, 0, 0.259], ["S", "16b", 0.0478, 0.4241, 0.5792], ["S", "16b", 0.0608, 0.3635, 0.0667], ["S", "16b", 0.1069, 0.2725, 0.6837]]}}, "measured": ["Measured at an unlisted temperature: a = 12.405 Å, b = 22.730 Å and c = 7.274 Å (Yohannan and Vidyasagar, Journal of Solid State Chemistry, 2016; COD 1561497). The relaxed volume is 1.3% larger. In the measured cell, the relaxed fractional coordinates put every atom within 0.11 Å of its measured place."], "notes_on_the_results": {"notes": ["Relaxed Na₂Ga₂GeS₆: space group Fdd2, 22 atoms in the primitive cell, 23.61 Å³ per atom, 2.88 g/cm³", "Neighbours: Na has 6 S (4 at 2.80 to 2.89 and 2 at 3.38 to 3.56 Å) [1 more S at 3.89 Å]. Ga has 4 S at 2.27 to 2.33 Å [GaS₄ tetrahedron, angles 101 to 116°]. Ge has 4 S (2 at 2.23 and 2 at 2.24 Å) [GeS₄ tetrahedron]. S1 has 1 Ge at 2.23 Å, 1 Ga at 2.33 Å (Ge–S–Ga 101°) and 2 Na at 2.89 and 3.38 Å. S2 has 2 Ga at 2.27 and 2.29 Å (107° apart) and 2 Na at 2.82 and 3.56 Å. S3 has 1 Ge at 2.24 Å, 1 Ga at 2.32 Å (Ge–S–Ga 106°) and 2 Na at 2.80 and 2.83 Å. The shortest Ga–Ge distance is 3.51 Å, Ga–Ga 3.67 Å and Na–Ga 3.87 Å.", "Formation energy: −0.846 eV per atom, from bcc Na (space group Im-3m), α-Ga (space group Cmce), Ge (space group Fd-3m) and orthorhombic S₈ (space group Fddd).", "Magnetism: no moments survive from a start with parallel spins.", "Band gap (rev-vdW-DF2): 2.52 eV, direct, at Γ."]}, "run_times": {"this_calculation": ["VASP, rev-vdW-DF2 single point, 2 runs (22 atoms): 80 s (48 k-points) and 1.8 min (15 k-points, spin-polarised, light settings) on 32 vCPUs (AMD EPYC).", "The learned potential PET-OMat, finite-difference Hessian to precondition DFT's relaxation (22 atoms): 10 s on 4 vCPUs (Intel Xeon).", "VASP, rev-vdW-DF2 relaxation (22 atoms, 15 k-points, 3 steps): 2.2 min on 32 vCPUs (AMD EPYC).", "VASP, rev-vdW-DF2 single point with band energies (22 atoms, 20 k-points, bands at 31 k-points): 2.1 min on 32 vCPUs (AMD EPYC).", "Together these used 4.0 vCPU-hours."]}}